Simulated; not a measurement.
{"formula": "YCr4Fe8", "space_group": "I4/mmm", "property": "Bader charges", "method": {"name": "r²SCAN, with Bader's analysis of the density", "program": "our DFT code", "known_error": "In our tests on over 100 crystals, our DFT code's and VASP's mean charges of an element differed by 0.01 e in the median, and by about 0.3 e at most, in perchlorates, where our DFT code's match a calculation with all the electrons."}, "notes": ["Sites are numbered by element in the order of the structure's list, and are given only where an element's atoms differ by 0.05 e or more.", "A Bader charge is not an oxidation state: in a salt it's usually smaller, and in an alloy it also counts how the atoms share the space.", "Our own script averages the atoms' charges, and gives any maximum of the density on a bond between two like atoms of a non-metal or metalloid to those atoms.", "Electrons between the atoms, as in an electride, count as an atom's unless the density has a maximum there.", "The remaining notes are on the crystal's structure and ground state.", "r²SCAN puts the magnetic metals Cr, Fe and Co too low in energy beside many of their compounds, so one that has been made can seem unstable, most of all where that element is among its competing phases.", "r²SCAN can give a metal moments that are too large, or that the real one lacks, and can choose the wrong order."], "structure": {"cell": {"a": 8.457, "c": 4.706}, "sites": [["Y", "2a", 0, 0, 0], ["Cr", "8i", 0.3745, 0, 0], ["Fe", "8f", 0.25, 0.25, 0.25], ["Fe", "8j", 0.2751, 0.5, 0]], "relaxed_in": "r²SCAN", "starting_structure": "a calculated one from the Materials Project"}, "values": {"mean_charges_e": {"Y": 1.67, "Cr": 0.31, "Fe": -0.36}, "charges_of_unlike_sites_e": {"Fe1": -0.42, "Fe2": -0.3}, "mean_basin_volumes_Å3": {"Y": 14.3, "Cr": 11.6, "Fe": 13.4}}, "ground_state": {"method": "r²SCAN", "program": "our DFT code", "energy_above_hull_meV_per_atom": 197, "magnetic_order": "ferrimagnetic"}, "notes_on_the_results": {"notes": ["The remaining notes are on the crystal's structure and ground state.", "The search of magnetic orders also led to another form, with space group Fmm2 and 13.50 Å³ per atom, which is 39 meV per atom lower, and which the energy above the hull doesn't count."]}, "run_times": {"this_property": ["Our DFT code, r²SCAN single point with Bader charges (13 atoms, 648 k-points, spin-polarised): 44 s on 16 vCPUs (AMD EPYC)."]}}